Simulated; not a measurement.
{"series": "β-Hydride elimination from OEt in M(OEt)3, in the gas", "what_changes": "the central atom, M", "about": "These values are gathered from the members' own records, and the series may have further members that aren't given here. A pair of members is compared in the methods that have both. The methods disagree on it if two put it in opposite orders, each by more than any stated margin, and it's otherwise too close to tell if one is within that margin. Signs are counted likewise. A percentage is null where the mean size is within the margin. Agreement between methods doesn't show that they're right.", "quantities": [{"quantity": "the reaction's enthalpy at 298 K, in kJ/mol", "methods_and_checks": ["Single points, in Gaussian bases, on PBE0-D3(BJ) structures, with shared vibrational and spin–orbit terms. CCSD(T) is in a triple-zeta basis, with MP2's correction to quadruple zeta. A member may never have been made. The check that follows covers only the members that are marked as within it. On 16 measured enthalpies of reductive elimination (of H2, CH4, SiH4 or a halogen, mostly from groups 13 and 14), ωB97M-V is off by a mean of 11 kJ/mol (3.7%), and passes the marks that were set beforehand."], "members": [{"member": "Sc(OEt)3", "ωB97M-V": 235.7, "PBE0-D3(BJ)": 246.5, "r²SCAN-D4": 247.7, "ωB97M(2)": 242.2, "CCSD(T)": 247.7}, {"member": "Y(OEt)3", "ωB97M-V": 237.8, "PBE0-D3(BJ)": 246.0, "r²SCAN-D4": 245.1, "ωB97M(2)": 241.6, "CCSD(T)": 243.8}, {"member": "La(OEt)3", "ωB97M-V": 241.2, "PBE0-D3(BJ)": 247.8, "r²SCAN-D4": 246.9, "ωB97M(2)": 244.1, "CCSD(T)": 242.9}, {"member": "Lu(OEt)3", "ωB97M-V": 224.7, "PBE0-D3(BJ)": 232.2, "r²SCAN-D4": 232.8, "ωB97M(2)": 228.1, "CCSD(T)": 231.0}, {"member": "B(OEt)3", "ωB97M-V": 186.8, "PBE0-D3(BJ)": 189.9, "r²SCAN-D4": 187.9, "ωB97M(2)": 184.0, "CCSD(T)": 187.1}, {"member": "Al(OEt)3", "ωB97M-V": 184.6, "PBE0-D3(BJ)": 188.5, "r²SCAN-D4": 189.6, "ωB97M(2)": 182.0, "CCSD(T)": 187.5}, {"member": "Ga(OEt)3", "ωB97M-V": 99.1, "PBE0-D3(BJ)": 105.7, "r²SCAN-D4": 103.4, "ωB97M(2)": 102.8, "CCSD(T)": 106.3}, {"member": "In(OEt)3", "ωB97M-V": 68.6, "PBE0-D3(BJ)": 76.1, "r²SCAN-D4": 77.3, "ωB97M(2)": 75.1, "CCSD(T)": 76.1}, {"member": "P(OEt)3", "ωB97M-V": 136.9, "PBE0-D3(BJ)": 136.5, "r²SCAN-D4": 136.0, "ωB97M(2)": 135.2, "CCSD(T)": 135.3}, {"member": "As(OEt)3", "ωB97M-V": 105.4, "PBE0-D3(BJ)": 106.9, "r²SCAN-D4": 107.7, "ωB97M(2)": 107.6, "CCSD(T)": 104.8}, {"member": "Sb(OEt)3", "ωB97M-V": 118.7, "PBE0-D3(BJ)": 119.5, "r²SCAN-D4": 122.4, "ωB97M(2)": 121.0, "CCSD(T)": 120.1}, {"member": "Bi(OEt)3", "ωB97M-V": 103.2, "PBE0-D3(BJ)": 106.2, "r²SCAN-D4": 108.1, "ωB97M(2)": 107.9, "CCSD(T)": 106.0}], "agreement": {"margin": 4.0, "all methods": {"on_each_member's_sign": {"agree": 12, "disagree": 0}, "on_each_pair's_order": {"agree": 59, "disagree": 1, "too_close_to_tell": 6}}, "PBE0-D3(BJ) against ωB97M-V": {"on_each_member's_sign": {"agree": 12, "disagree": 0}, "on_each_pair's_order": {"agree": 59, "disagree": 0, "too_close_to_tell": 7}, "mean_difference": 4.93, "mean_absolute_difference_as_percent_of_the_mean_size": 3.1, "mean_absolute_difference_in_changes_between_members_as_percent_of_their_mean_size": 5.4}, "r²SCAN-D4 against ωB97M-V": {"on_each_member's_sign": {"agree": 12, "disagree": 0}, "on_each_pair's_order": {"agree": 61, "disagree": 0, "too_close_to_tell": 5}, "mean_difference": 5.18, "mean_absolute_difference_as_percent_of_the_mean_size": 3.3, "mean_absolute_difference_in_changes_between_members_as_percent_of_their_mean_size": 5.5}, "ωB97M(2) against ωB97M-V": {"on_each_member's_sign": {"agree": 12, "disagree": 0}, "on_each_pair's_order": {"agree": 61, "disagree": 0, "too_close_to_tell": 5}, "mean_difference": 2.41, "mean_absolute_difference_as_percent_of_the_mean_size": 2.2, "mean_absolute_difference_in_changes_between_members_as_percent_of_their_mean_size": 4.9}, "CCSD(T) against ωB97M-V": {"on_each_member's_sign": {"agree": 12, "disagree": 0}, "on_each_pair's_order": {"agree": 59, "disagree": 1, "too_close_to_tell": 6}, "mean_difference": 3.83, "mean_absolute_difference_as_percent_of_the_mean_size": 2.6, "mean_absolute_difference_in_changes_between_members_as_percent_of_their_mean_size": 6.3}}}, {"quantity": "the saddle point's enthalpy over the separate reactants at 298 K, in kJ/mol", "methods_and_checks": ["Single points, in Gaussian bases, on PBE0-D3(BJ) structures, with shared vibrational and spin–orbit terms. CCSD(T) is in a triple-zeta basis, with MP2's correction to quadruple zeta. A member may never have been made. The check that follows covers only the members that are marked as within it. A check on 9 measured activation energies (of β-hydride elimination from alkyls of B, Al and Ga, and of the decay of SiH4, Si2H6 and GeH4) missed its marks, as only 5 gave a saddle in PBE0. With ωB97M-V added for such saddles, 9 of the same cases give one, and ωB97M-V is off by a mean of 10 kJ/mol (6.3%), and most on Si2H6, whose saddle lies under its products. Its changes between like molecules are 83% off, and too few are clear for a verdict."], "members": [{"member": "Sc(OEt)3", "note": "In enthalpy the saddle lies below the separate products, so parting those takes more than this barrier.", "ωB97M-V": 142.6, "PBE0-D3(BJ)": 153.3, "r²SCAN-D4": 148.2, "ωB97M(2)": 147.9, "CCSD(T)": 148.4}, {"member": "Y(OEt)3", "note": "In enthalpy the saddle lies below the separate products, so parting those takes more than this barrier.", "ωB97M-V": 140.2, "PBE0-D3(BJ)": 150.3, "r²SCAN-D4": 144.0, "ωB97M(2)": 144.6, "CCSD(T)": 145.2}, {"member": "Lu(OEt)3", "note": "In enthalpy the saddle lies below the separate products, so parting those takes more than this barrier.", "ωB97M-V": 125.4, "PBE0-D3(BJ)": 134.9, "r²SCAN-D4": 125.8, "ωB97M(2)": 128.1, "CCSD(T)": 131.9}, {"member": "B(OEt)3", "ωB97M-V": 284.7, "PBE0-D3(BJ)": 278.3, "r²SCAN-D4": 270.0, "ωB97M(2)": 288.5, "CCSD(T)": 292.5}, {"member": "Al(OEt)3", "note": "In enthalpy the saddle lies below the separate products, so parting those takes more than this barrier.", "ωB97M-V": 162.3, "PBE0-D3(BJ)": 158.8, "r²SCAN-D4": 149.6, "ωB97M(2)": 165.7, "CCSD(T)": 170.0}, {"member": "Ga(OEt)3", "ωB97M-V": 148.9, "PBE0-D3(BJ)": 144.9, "r²SCAN-D4": 134.4, "ωB97M(2)": 154.2, "CCSD(T)": 155.2}, {"member": "In(OEt)3", "ωB97M-V": 124.7, "PBE0-D3(BJ)": 121.4, "r²SCAN-D4": 112.2, "ωB97M(2)": 129.8, "CCSD(T)": 130.8}, {"member": "P(OEt)3", "ωB97M-V": 259.9, "PBE0-D3(BJ)": 245.4, "r²SCAN-D4": 233.8, "ωB97M(2)": 262.1, "CCSD(T)": 265.7}, {"member": "As(OEt)3", "ωB97M-V": 210.6, "PBE0-D3(BJ)": 194.2, "r²SCAN-D4": 183.9, "ωB97M(2)": 213.0, "CCSD(T)": 213.6}, {"member": "Sb(OEt)3", "ωB97M-V": 182.1, "PBE0-D3(BJ)": 166.7, "r²SCAN-D4": 157.8, "ωB97M(2)": 184.2, "CCSD(T)": 182.7}, {"member": "Bi(OEt)3", "ωB97M-V": 158.3, "PBE0-D3(BJ)": 144.7, "r²SCAN-D4": 135.9, "ωB97M(2)": 160.4, "CCSD(T)": 159.7}], "agreement": {"margin": 4.0, "all methods": {"on_each_member's_sign": {"agree": 11, "disagree": 0}, "on_each_pair's_order": {"agree": 46, "disagree": 4, "too_close_to_tell": 5}}, "PBE0-D3(BJ) against ωB97M-V": {"on_each_member's_sign": {"agree": 11, "disagree": 0}, "on_each_pair's_order": {"agree": 47, "disagree": 4, "too_close_to_tell": 4}, "mean_difference": -4.25, "mean_absolute_difference_as_percent_of_the_mean_size": 5.5, "mean_absolute_difference_in_changes_between_members_as_percent_of_their_mean_size": 20.3}, "r²SCAN-D4 against ωB97M-V": {"on_each_member's_sign": {"agree": 11, "disagree": 0}, "on_each_pair's_order": {"agree": 46, "disagree": 4, "too_close_to_tell": 5}, "mean_difference": -13.1, "mean_absolute_difference_as_percent_of_the_mean_size": 8.4, "mean_absolute_difference_in_changes_between_members_as_percent_of_their_mean_size": 23.0}, "ωB97M(2) against ωB97M-V": {"on_each_member's_sign": {"agree": 11, "disagree": 0}, "on_each_pair's_order": {"agree": 52, "disagree": 0, "too_close_to_tell": 3}, "mean_difference": 3.53, "mean_absolute_difference_as_percent_of_the_mean_size": 2.0, "mean_absolute_difference_in_changes_between_members_as_percent_of_their_mean_size": 2.6}, "CCSD(T) against ωB97M-V": {"on_each_member's_sign": {"agree": 11, "disagree": 0}, "on_each_pair's_order": {"agree": 52, "disagree": 0, "too_close_to_tell": 3}, "mean_difference": 5.09, "mean_absolute_difference_as_percent_of_the_mean_size": 2.9, "mean_absolute_difference_in_changes_between_members_as_percent_of_their_mean_size": 4.5}}}]}